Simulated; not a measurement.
{"formula": "Y2Ag2Se3S", "space_group": "Cm", "property": "elastic stiffness", "method": {"name": "r²SCAN, from the stresses under strains of about 1% with the atoms relaxed, at 0 K", "program": "dft", "known_error": "In our tests of r²SCAN on semiconductors and insulators without moments, the bulk modulus was typically 6% from the measured one (167 crystals), and the shear modulus 4%, mostly too high (57)."}, "notes": ["The constants are the independent ones, in Voigt's notation, with x along a and y in the plane of a and b.", "The first three moduli are a polycrystal's, as Hill's means of Reuss's and Voigt's bounds, and they give the sound speeds and the Debye temperature. The hydrostatic bulk modulus is a single crystal's, in the limit of zero pressure. The minimum conductivity is Cahill's estimate of what vibrations alone would carry in the same solid fully disordered, at high temperature, and isn't the crystal's.", "An elastically stable crystal can still have unstable vibrations.", "The remaining notes are on the crystal's structure and ground state.", "r²SCAN puts Cu's and Ag's filled d levels too high, so such a compound's gap is typically 0.6 to 1.1 eV too narrow, and can close."], "structure": {"cell": {"a": 9.388, "b": 9.634, "c": 4.229, "beta": 90.67}, "sites": [["Ag", "4b", 0, 0.249, 0], ["Y", "2a", 0.2373, 0, 0.7561], ["Y", "2a", 0.7524, 0, 0.2], ["Se", "2a", 0.4467, 0, 0.2575], ["Se", "4b", 0.248, 0.2977, 0.7051], ["S", "2a", 0.0462, 0, 0.2429]], "relaxed_in": "r²SCAN", "starting_structure": "a calculated one from the Open Quantum Materials Database"}, "values": {"bulk_modulus_GPa": 61.8, "shear_modulus_GPa": 29.1, "young_modulus_GPa": 75.5, "poisson_ratio": 0.3, "elastically_stable": true, "elastic_constants_GPa": {"C11": 116, "C12": 29.8, "C13": 43.1, "C22": 115, "C23": 47.0, "C33": 86.5, "C44": 30.2, "C55": 29.1, "C66": 24.2, "C15": -0.7, "C25": -1.2, "C35": -0.8, "C46": -1.2}, "density_g_per_cm3": 5.75, "hydrostatic_bulk_modulus_GPa": 61.6, "bulk_modulus_bounds_GPa": [61.6, 61.9], "shear_modulus_bounds_GPa": [28.4, 29.9], "universal_anisotropy_index": 0.27, "bulk_over_shear_modulus": 2.12, "young_moduli_along_x_y_z_GPa": [94.3, 88.9, 58.5], "linear_compressibilities_along_x_y_z_per_TPa": [4.98, 4.76, 6.5], "longitudinal_sound_speed_km_per_s": 4.18, "transverse_sound_speed_km_per_s": 2.25, "mean_sound_speed_km_per_s": 2.51, "debye_temperature_K": 260, "minimum_lattice_thermal_conductivity_W_per_m_K": 0.58}, "ground_state": {"method": "r²SCAN", "program": "dft", "energy_above_hull_meV_per_atom": 11, "magnetic_order": "none"}, "run_times": {"this_property": ["r²SCAN relaxation in a fixed cell for the elastic constants, 5 runs (8 atoms, 90 k-points): from 26 s (2 steps) to 61 s (5 steps) on 4 vCPUs (AMD EPYC), summing to 3.9 min.", "r²SCAN relaxation in a fixed cell for the elastic constants, 4 runs (8 atoms, 90 k-points): from 20 s (4 steps) to 24 s (5 steps) on 16 vCPUs (AMD EPYC), summing to 88 s.", "Together these used 39 vCPU-minutes."]}}